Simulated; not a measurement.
{"formula": "U2Rh2In", "space_group": "P4/mbm", "property": "altermagnetism and spin splitting", "method": {"name": "r²SCAN", "program": "dft", "known_error": "Its classing of a given order agreed with a second analysis for all 137 antiferromagnets in our tests, so it is as sure as the calculated order and structure."}, "notes": ["The values leave out spin–orbit coupling.", "The remaining notes are on the crystal's structure and ground state.", "A partly filled 5f shell has several states in r²SCAN, and a calculation can end in one that is up to 0.1 eV per atom above the lowest, with another gap and another ranking of the magnetic orders. In our tests, r²SCAN's volumes for metals with moments on uranium ran from 4% too small to 7% too large.", "The moments on uranium are the spins alone, without the orbital moment, which opposes the spin and is usually as large or larger. The real moments on uranium, and their order, may be quite different, and in many such metals they vanish.", "DFT can miss strong correlation in the 5f bands of uranium, so the real states at the Fermi level may be quite different.", "r²SCAN can give a metal moments that are too large, or that the real one lacks, and can choose the wrong order."], "caution": "The crystal's structure or ground state is in some doubt; see the notes after the results.", "values": {"is_altermagnet": false, "largest_spin_moment_within_a_sphere_μB": 1.94, "best_other_order_less_best_altermagnet_meV_per_magnetic_atom": -31}, "structure": {"cell": {"a": 7.621, "c": 3.627}, "sites": [["U", "4g", 0.1677, 0.6677, 0], ["Rh", "4h", 0.3615, 0.8615, 0.5], ["In", "2b", 0, 0, 0.5]], "relaxed_in": "r²SCAN", "starting_structure": "a calculated one from the Materials Project"}, "ground_state": {"method": "r²SCAN", "program": "dft", "energy_above_hull_meV_per_atom": 23, "magnetic_order": "antiferromagnetic", "kind_of_order_is_decided_in_this_method": false}, "notes_on_the_results": {"notes": ["In the calculated order, spins are opposed in all of the U–U pairs at 3.62 Å and in half at 4.01 Å. The real crystal's pattern can be another.", "It isn't an altermagnet, since a translation takes one spin's atoms to the other's, which makes the two spins' bands the same at every k-point. Of the orders that were searched, the best altermagnet lies 31 meV per U higher. That compares the best order of each sort on the structure and k-points of the search's rougher runs, and so leaves out what each gains by relaxing.", "The remaining notes are on the crystal's structure and ground state.", "The magnetic order is undecided, since the lowest states are too close to rank with confidence."]}}